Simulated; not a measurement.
{"property": "capture of carriers at a defect's level", "host": "θ-Al₂O₃", "formula": "Al2O3", "space_group": "C2/m", "defect": "N on a site of O", "symbol": "N_O", "level": "(0/-1)", "lies_on": "site 2 of O's 3 kinds (4 Al at a mean 1.93 Å in the crystal)", "method": "Every value is calculated by DFT, and not measured, in our plane-wave PAW DFT code. Each is under its method's name: the screened hybrid HSE06; DD-r²SCAN, which is r²SCAN with a share of 1/ε∞ = 0.332 of unscreened exact exchange; the middle-range hybrid HISS; or plain r²SCAN, whose gap is too narrow. The cell has 190 sites, on r²SCAN's lattice, with one mean-value k-point and smooth cutoffs centred on 510 eV (HSE06 and HISS) and 540 eV (DD-r²SCAN and r²SCAN). Each charge's start came from a search of many sites, shapes and spins in r²SCAN and HSE06, on an earlier build. HSE06 relaxed those starts. To find two states that a downhill path joins, one charge's structure is then given the other charge and relaxed. Each method relaxed both states at those spins, and followed each along the line through the minima, with closed shells kept unpolarised. Lower electronic states were searched for at both minima's structures, and not at the other points. The points take a looser SCF tolerance than the default, which moved a test's energy by under 0.2 meV. Where the carrier leaves its orbital on the defect, the difference of the two curves is extended as a straight line. Levels have Kumagai and Oba's correction (Phys. Rev. B 89, 195205), and count from that method's own band edges. The ions beyond the cell are added, as a second vibration that a point charge displaces, to the relaxation energies, Huang–Rhys factors, light, barriers and cross-sections. Cross-sections follow Alkauskas, Yan and Van de Walle (Phys. Rev. B 90, 075202), on each method's anharmonic curves. All take HSE06's electron–phonon coupling with the bands within 26 meV of the edge, uncorrected for the cell's charge, and a point charge's Sommerfeld factor at HSE06's harmonic mean mass. That analysis is by our own code. There is no spin–orbit coupling, dispersion term, vibrational entropy or narrowing of the gap by vibrations.", "lab_check": {"result": "This kind missed most of the marks that were set before it was compared with measurements. Only its levels passed. The figures are HSE06's, mostly for Si, Ge and GaN, and no gate oxide or silicon nitride was checked.", "levels": "Passed in HSE06 and DD-r²SCAN, and missed in the other two. 55 of 57 were found, and missed by 0.13 eV on average (10% of the gap), and by up to 0.67. DD-r²SCAN's missed by 0.13, HISS's by 0.18 and r²SCAN's by 0.28. Differences within a host missed by 0.14 eV, which is 90% of their mean size, though those over 0.2 eV had the right sign in 93% of pairs. The only three in oxides (Ga₂O₃ and ZnO) were all about 0.4 eV too shallow (34 to 71% of their depth). HSE06's gaps of GaN and AlN are 8% too narrow, and the other hybrids' 5 to 16% too wide. Oxides' gaps may be further off.", "relaxation_energies": "Missed. 20 were too large by 0.17 eV on average (53% of the measured mean), as an offset and not a factor, and the other hybrids' were larger still. In GaN about 0.07 eV of that comes from how the measured ones are defined. Changes within a host were good to 28%, and those over 0.1 eV had the right sign in 96% of pairs. Ten phonon energies were 37% too low, largely as they leave out the ions beyond the cell.", "light": "Missed. All 16 energies were too low, by 0.45 eV on average (17%; DD-r²SCAN's missed by 12% and HISS's by 11%) and by up to 1.3 in ZnO, though changes over 0.2 eV within a host all had the right sign. Ten widths in GaN were within 11% on average, but their order was unreliable.", "cross_sections": "Missed badly. 30 of 44 got a value. The 16 that release under three times their relaxation energy were off by a median factor of 10, and by up to 10⁵. The other 14 were off by a median factor of about 6,000, and by up to 10¹⁰ or more, nearly all too low, as were all 7 at attractive centres.", "barriers": "Missed. The cross-sections' own had a value for only 11, which missed by 0.02 eV on average, or as much as their size. Of the 16 classical barriers on the curves, 8 were under 0.1 eV, and the rest were 0.12 to 2.3 eV. So a high barrier or a small cross-section here doesn't show that the real capture is slow."}, "known_error": "A random sample, of 69 levels of 25 defects, was repeated in HSE06 in a cell about twice as large, at one k-point. In gaps over 2 eV the levels moved by 0.3% of the gap on average, the relaxation energies by 1.5% of their mean and the barriers by 5% of theirs. In narrower gaps those were 1.3%, 7% and 27%, the last mostly in a few cases. Cross-sections typically moved under twofold, but at worst by over 10⁵ (in Ge). By the later, fuller set of those repeats, about one in nine distances between the minima, and one in seven Huang–Rhys factors, moved by 10% or more. Searching 26 crossings in all coordinates changed their barriers by about 20% of their mean, and lowered 5 by over 0.1 eV. In a small cell, VASP's HSE06 repeated 172 sums of the two relaxation energies to 0.3% of their mean in the wider gaps, and to 0.5% in the narrower. In one more it ended in another electronic state, and was 55% higher. A barrier that rests on an extended curve is rough. Searching 61 defects again, with three times the random moves, found a lower state at 7 of their 183 stable charges (4%).", "definitions": "Q is the mass-weighted distance along the straight line from the higher charge's minimum (x = 0) to the lower's (x = 1). A charge's relaxation energy is its energy at the other's structure above its own minimum. Its phonon energy is from the cell's curvature along Q about that minimum, and its Huang–Rhys factor counts the phonons in its relaxation. A barrier on the curves is the least classical energy at which the two states meet, with the carrier at its band's edge. Tunnelling or a crossing off the line can make a real activation energy far lower, and a repulsive centre's field adds to it. Marcus's is (released − λ)²/4λ, for the mean relaxation energy λ, where the two are within twofold. A capture is inverted if it releases more than the final charge's relaxation energy. Light's energies are vertical ones, between the level and that band's edge. They're given where they lie in the gap and both charges keep the carrier on the defect, and don't show that it glows. A width is at half height, for a Gaussian. It takes one vibration along the line for all those in the cell, and so is narrower than they would give wherever soft and stiff ones both take part. A cross-section is for direct capture by many phonons alone, into one final structure, and is the coefficient over √(3kT/m), with the density-of-states mass. It leaves out capture through excited or hydrogen-like states, other vibrations, Auger capture and light, so a real one can be far larger. The carrier is taken to be in its band, though many oxides trap holes by themselves. A host's atom between the sites, with an empty site beside it, has sometimes just swung aside by about 1 Å, with its bonds whole. A small v is a vacancy.", "notes_with_values_in_HSE06_unless_they_name_another_method": ["Some of these results are doubtful; see the notes after them."], "band_gap_eV": {"HSE06": 6.58, "DD-r²SCAN": 8.65, "HISS": 7.84, "r²SCAN": 5.57}, "level_above_valence_band_eV": {"HSE06": 1.91, "DD-r²SCAN": 3.18, "HISS": 2.63, "r²SCAN": 1.16}, "distance_between_the_minima_u½Å": {"HSE06": 1.81, "DD-r²SCAN": 1.89, "HISS": 1.9, "r²SCAN": 1.71}, "longest_move_of_an_atom_Å": {"HSE06": 0.18, "DD-r²SCAN": 0.2, "HISS": 0.2, "r²SCAN": 0.16}, "part_of_each_relaxation_energy_from_ions_beyond_the_cell_eV": 0.37, "states": [{"charge": 0, "net_spin_μB": 1, "structure_in_HSE06": "One N lies on a 4-fold site of O, with 4 Al at 1.84 to 2.26 Å.", "relaxation_is_a_rough_one_from_an_extended_curve_in": "r²SCAN", "relaxation_energy_eV": {"HSE06": 1.47, "DD-r²SCAN": 1.67, "HISS": 1.68, "r²SCAN": 1.23}, "phonon_energy_meV": {"HSE06": 53, "DD-r²SCAN": 54, "HISS": 54, "r²SCAN": 52}, "Huang_Rhys_factor": {"HSE06": 24.0, "DD-r²SCAN": 28.0, "HISS": 28.0, "r²SCAN": 20.0}}, {"charge": -1, "net_spin_μB": 0, "structure_in_HSE06": "One N lies on a 4-fold site of O, with 4 Al at 1.79 to 1.91 Å.", "relaxation_energy_eV": {"HSE06": 1.71, "DD-r²SCAN": 1.86, "HISS": 1.87, "r²SCAN": 1.6}, "phonon_energy_meV": {"HSE06": 65, "DD-r²SCAN": 66, "HISS": 67, "r²SCAN": 65}, "Huang_Rhys_factor": {"HSE06": 24.0, "DD-r²SCAN": 26.0, "HISS": 26.0, "r²SCAN": 22.0}}], "electron_capture": {"reaction": "N_O(0) + e⁻ → N_O(-1)", "centre": "neutral", "energy_released_eV": {"HSE06": 4.66, "DD-r²SCAN": 5.47, "HISS": 5.2, "r²SCAN": 4.41}, "Marcus's_barrier_eV": {"HSE06": 1.49, "DD-r²SCAN": 1.94, "HISS": 1.65, "r²SCAN": 1.59}, "emitted_light_eV": {"HSE06": 2.95, "DD-r²SCAN": 3.61, "HISS": 3.33, "r²SCAN": 2.81}, "its_width_at_0_K_eV": {"HSE06": 0.79, "DD-r²SCAN": 0.81, "HISS": 0.81, "r²SCAN": 0.78}, "absorbed_light_that_frees_the_carrier_eV": {"HSE06": 6.13, "DD-r²SCAN": 7.14, "HISS": 6.89}, "doubts_on_the_cross_section": "The coupling along the line is very weak, as it is where symmetry forbids it, so other vibrations, or a band just past the edge, may carry the capture.", "direct_multiphonon_cross_section_at_300_K_cm²": {"HSE06": "under 1e-24", "DD-r²SCAN": "under 1e-24", "HISS": "under 1e-24", "r²SCAN": "under 1e-24"}, "in_HSE06": {"coupling_eV_per_u½Å": 0.0016, "coupling_taken_at": "N_O(0)", "Sommerfeld_factor_at_300_K": 1.0}}, "hole_capture": {"reaction": "N_O(-1) + h⁺ → N_O(0)", "centre": "attractive", "energy_released_eV": {"HSE06": 1.91, "DD-r²SCAN": 3.18, "HISS": 2.63, "r²SCAN": 1.16}, "barrier_rests_on_an_extended_curve_in": "HSE06, DD-r²SCAN, HISS and r²SCAN", "barrier_on_the_curves_eV": {"HSE06": 0.03, "r²SCAN": 0.0}, "Marcus's_barrier_eV": {"HSE06": 0.02, "DD-r²SCAN": 0.28, "HISS": 0.1, "r²SCAN": 0.01}, "emitted_light_eV": {"HSE06": 0.45, "DD-r²SCAN": 1.51, "HISS": 0.95}, "its_width_at_0_K_eV": {"DD-r²SCAN": 0.74, "HISS": 0.74}, "absorbed_light_that_frees_the_carrier_eV": {"HSE06": 3.63, "DD-r²SCAN": 5.04, "HISS": 4.51, "r²SCAN": 2.76}, "doubts_on_the_cross_section": "A value over 6.5e-15 cm² passes what s-wave scattering allows at 300 K, so it only shows that the capture is very fast.", "direct_multiphonon_cross_section_at_300_K_cm²": {"HSE06": 1.7e-13, "DD-r²SCAN": 1.4e-16, "HISS": 1.3e-14, "r²SCAN": 3.3e-13}, "its_range_among_the_hybrids_in_decades": 3.1, "in_HSE06": {"coupling_eV_per_u½Å": 0.024, "coupling_taken_at": "N_O(0)", "Sommerfeld_factor_at_300_K": 39.0, "coefficient_at_300_K_cm³_per_s": 7.9e-07, "cross_section_cm²": {"150 K": 3.3e-13, "450 K": 1.2e-13}, "its_activation_energy_near_300_K_eV": -0.02}}, "agreement_between_methods": {"the_level_lies": {"in the gap's lower half": "HSE06, DD-r²SCAN, HISS and r²SCAN"}, "the_lower_barrier_on_the_curves_is": {"the hole's": "HSE06, DD-r²SCAN, HISS and r²SCAN"}, "the_electron's_capture_is": {"inverted": "HSE06, DD-r²SCAN, HISS and r²SCAN"}, "the_hole's_capture_is": {"inverted": "HSE06, DD-r²SCAN and HISS", "not inverted": "r²SCAN"}, "range_of_λ_among_the_hybrids_as_percent_of_its_mean": 11}, "atoms_in_HSE06": {"orbital_that_takes_the_carrier": "By Löwdin's projections at x = 0.5 and one k-point, which can make like atoms differ, it has 66% on N1 (mostly p), 6% on O1 (mostly p) and 5% on Al4 (mostly p), and 0% on the half of the atoms that is furthest from the defect.", "bonds_and_near_distances_that_change_most_Å_from_0_to_-1": ["Al4–N1 2.261 → 1.912", "O6–Al4 1.822 → 1.928", "Al2–N1 1.941 → 1.877", "Al6–O5 2.018 → 1.957", "Al5–O3 2.011 → 1.951", "O5–Al4 1.998 → 2.058"], "columns": "atom | place at x = 0, in Å from the defect's middle | move to x = 1, in Å | moments at x = 0 and 1, in μB | Bader charges likewise", "nearest_atoms": ["N1 | 0.00 0.00 0.00 | -0.01 -0.13 0.11 | 0.67 0.00 | -1.73 -2.42", "Al1 | 1.37 -0.11 -1.22 | -0.09 -0.02 0.10 | 0.03 0.00 | 2.55 2.54", "Al2 | -1.86 -0.16 -0.54 | 0.09 0.03 -0.01 | 0.03 0.00 | 2.58 2.58", "Al3 | -0.15 1.32 1.45 | -0.01 -0.06 -0.04 | 0.02 0.00 | 2.58 2.58", "Al4 | -0.21 -1.65 1.54 | 0.05 0.12 -0.13 | 0.05 0.00 | 2.58 2.58", "O2 | -0.48 -0.15 2.60 | -0.04 0.02 0.04 | 0.02 0.00 | -1.71 -1.72", "O3 | -2.00 -1.60 0.85 | -0.03 -0.05 -0.02 | 0.01 0.00 | -1.73 -1.73", "O5 | -0.02 -3.03 0.11 | 0.01 -0.06 -0.03 | 0.01 0.00 | -1.72 -1.73", "Al5 | -1.85 -3.05 -0.54 | 0.00 0.01 0.01 | 0.00 0.00 | 2.59 2.59", "O6 | -0.48 -3.08 2.62 | 0.03 0.05 -0.04 | 0.00 0.00 | -1.71 -1.71", "Al6 | -0.17 -4.52 1.46 | 0.01 0.04 -0.01 | 0.00 0.00 | 2.59 2.59"]}, "curves_in_HSE06": {"columns": "x | Q in u½Å | the cell's energy in eV above its own minimum, of N_O(0) | of N_O(-1). Brackets mark a point that the curve leaves out, as one charge's electrons are changing their state there or before it, and a dash one that wasn't obtained.", "points": ["-1.56 | -2.82 | 2.601 | 7.332", "-1.14 | -2.07 | 1.399 | 5.349", "-0.36 | -0.64 | 0.137 | 2.349", "0.00 | 0.00 | 0.000 | 1.347", "0.25 | 0.45 | 0.068 | 0.791", "0.50 | 0.90 | 0.274 | 0.369", "1.00 | 1.81 | (1.102) | 0.000", "1.31 | 2.36 | (1.669) | 0.166", "1.57 | 2.83 | – | 0.632", "1.82 | 3.29 | – | 1.439", "2.06 | 3.73 | – | 2.650"]}, "host_crystal": {"primitive_cell_Å": ["0.0000 2.9100 0.0000", "-1.3533 0.0000 5.4554", "5.9045 -1.4550 -0.0128"], "supercell_matrix": [[4, -1, 0], [1, -1, -2], [3, 2, 1]], "nearest_image_Å": 12.9, "means_over_directions_in_r²SCAN": {"optical_permittivity": 3.01, "static_permittivity": 8.41, "mean_longitudinal_optical_phonon_meV": 105}, "masses_of_one_band_and_valley_in_HSE06": {"electron": {"density_of_states": 0.38, "harmonic_mean": 0.38}, "hole": {"density_of_states": 6.6, "harmonic_mean": 4.1}}}, "notes_on_the_results": {"notes_with_values_in_HSE06_unless_they_name_another_method": ["This N_O(0) lies 0.74 eV above the lowest that was found at that charge, which lies on site 3 of O's 3 kinds (3 Al at a mean 1.79 Å in the crystal). The level between the two charges' lowest states, which needs a change of site, is at 2.65 eV from the valence band's edge.", "In HSE06 the carrier changes its orbital on the defect between the minima. The curves keep to one orbital, so barriers beyond that change are less sure."]}, "run_times": ["HSE06 relaxation and search for lower electronic states in our DFT code, 4 runs (190 atoms): 17 to 33 s each on one H100.", "HSE06 in our DFT code: both charges' relaxations, the points of both curves, and the searches for lower electronic states (190 atoms): 172 s on one H100.", "HSE06 relaxation of the perfect supercell, and band edges in the primitive cell, in our DFT code (190 atoms): 13 s on one H100.", "HSE06 electron–phonon couplings with the band edges in our DFT code (190 atoms): 122 s on one H100.", "DD-r²SCAN in our DFT code: both charges' relaxations, the points of both curves, and the searches for lower electronic states (190 atoms): 293 s on one H100.", "DD-r²SCAN relaxation of the perfect supercell, and band edges in the primitive cell, in our DFT code (190 atoms): 14 s on one H100.", "HISS in our DFT code: both charges' relaxations, the points of both curves, and the searches for lower electronic states (190 atoms): 241 s on one H100.", "HISS relaxation of the perfect supercell, and band edges in the primitive cell, in our DFT code (190 atoms): 23 s on one H100.", "r²SCAN in our DFT code: both charges' relaxations, the points of both curves, and the searches for lower electronic states (190 atoms): 643 s on 32 vCPUs (AMD EPYC 9755).", "r²SCAN relaxation of the perfect supercell, and band edges in the primitive cell, in our DFT code (190 atoms): 19 s on 32 vCPUs (AMD EPYC)."]}